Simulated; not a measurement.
{"formula": "RbNa2InF6", "space_group": "R3", "property": "band gap", "method": {"name": "HSE06, without phonons or spin–orbit coupling, but for the values that name the coupling", "program": "dft"}, "notes": ["Coordinates of k are in the reciprocal axes of the conventional cell."], "structure": {"cell": {"a": 5.887, "c": 15.908}, "sites": [["Rb", "3a", 0, 0, 0], ["Na", "3a", 0, 0, 0.2138], ["Na", "3a", 0, 0, 0.7293], ["In", "3a", 0, 0, 0.5285], ["F", "9b", 0.0033, 0.3115, 0.4649], ["F", "9b", 0.1151, 0.747, 0.2822]], "relaxed_in": "r²SCAN", "starting_structure": "a calculated one from the Alexandria database"}, "values": {"band_gap_eV": 7.3, "gap_type": "indirect", "valence_top_at": "zone-boundary point k = (0.5, 0, 0.5)", "conduction_bottom_at": "Γ", "least_direct_gap_eV": 7.36, "least_direct_gap_at": "Γ", "band_gap_with_spin_orbit_eV": 7.29}, "ground_state": {"method": "r²SCAN", "program": "dft", "energy_above_hull_meV_per_atom": 51, "band_gap_eV": 5.93, "magnetic_order": "none"}, "notes_on_the_results": {"notes": ["The gap with spin–orbit coupling is HSE06's, less the 0.01 eV that the coupling takes from the gap in r²SCAN on this structure."], "on_the_method": {"known_error": "In our tests on 19 halides to which it gave over 6 eV, HSE06 was 2 eV narrower than the measured gap on average."}}, "run_times": {"this_property": ["HSE06 single point with band energies (10 atoms, 50 k-points, bands at 3 k-points): 33 s on 16 vCPUs (Intel Xeon).", "r²SCAN+SOC single point with band energies (10 atoms, 4×4×4 k-mesh, with a search for the band edges over many further k-points): 34 s on 16 vCPUs (Intel Xeon).", "Together these used 18 vCPU-minutes.", "Of these, the runs added for a study of the band edges with spin–orbit coupling (methods run: r²SCAN+SOC) used 9.1 vCPU-minutes.", "A calculation may also rest on runs that weren't added for it."]}}